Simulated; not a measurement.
{"formula": "CuCoIrO6", "space_group": "P31c", "property": "band gap", "method": {"name": "HSE06, without phonons or spin–orbit coupling", "program": "The DFT code (and the DFT code for the ground state's spin–orbit coupling)", "known_error": "In our tests on 44 magnetic insulators of 3d metals, HSE06 missed the measured gap, mostly an edge of absorption, by 0.7 eV on average, and was usually too wide."}, "notes": ["If this gap lies between the filled and the empty d levels of Co, HSE06 may overstate it, since in pyrite it sets such levels over 1 eV farther apart than GW does (Zhang and Jiang, 2021, Front. Chem. 9, 747972).", "HSE06's band edges were sought on its k-mesh, at points where the ground state's bands lie at or near their edges, and where its own levels pointed to a narrower gap. So a place that symmetry doesn't fix is usually taken from those bands, and is only rough.", "HSE06 with spin–orbit coupling isn't set up here for magnets.", "Spin–orbit coupling, which is left out, may change this gap.", "An atomic sphere holds only a third to three quarters of a 4d or 5d ion's spin.", "Coordinates of k are in the reciprocal axes of the conventional cell.", "The remaining notes are on the crystal's structure and ground state.", "r²SCAN binds monovalent Cu in oxides too weakly against divalent Cu and the metal, by about 0.1 eV for each Cu atom in our test against measurement. So it makes Cu₂O unstable against CuO and Cu, though the real one is stable.", "The ground state's two gaps alone don't show whether spin–orbit coupling has inverted the bands.", "The magnetic orders were compared without spin–orbit coupling, which is strong on Ir, and can change which is lowest.", "r²SCAN+U can choose the wrong magnetic order, or give one to a crystal that really has none."], "caution": "Some of these results are doubtful; see the notes after them.", "values": {"band_gap_eV": 1.26, "gap_type": "indirect", "valence_top_at": "near k = (0.35, 0.14, 0.15)", "conduction_bottom_at": "L", "least_direct_gap_eV": 1.31, "least_direct_gap_at": "near k = (0.38, 0.11, 0.15)", "band_gap_with_spin_orbit_eV": null, "sizes_of_the_largest_moments_within_atomic_spheres_μB": {"Cu": 0.95, "Ir": 0.9, "O": 0.41}}, "structure": {"cell": {"a": 4.893, "c": 8.507}, "sites": [["Cu", "2a", 0, 0, 0], ["Co", "2b", "1/3", "2/3", 0.2351], ["Ir", "2b", "1/3", "2/3", 0.7406], ["O", "6c", 0.0047, 0.3589, 0.1117], ["O", "6c", 0.0056, 0.6553, 0.3562]], "relaxed_in": "r²SCAN+U (U = 2.3 eV on Co)", "starting_structure": "a calculated one from the Alexandria database"}, "ground_state": {"method": "r²SCAN+U", "program": "The DFT code, and the DFT code for spin–orbit coupling, in r²SCAN's locally collinear form", "energy_above_hull_meV_per_atom": 104, "band_gap_eV": 0.25, "band_gap_with_spin_orbit_eV": 0.09, "magnetic_order": "antiferromagnetic"}, "notes_on_the_results": {"notes": ["HSE06 can hold up moments and open a false gap in a compound of a 4d or 5d metal that is really a metal, as many ruthenates and molybdates are.", "The remaining notes are on the crystal's structure and ground state.", "The crystal's relaxation began in space group P-31c with 18 atoms in the primitive cell, and didn't keep that symmetry.", "One compound that might be among its lowest competing phases, Cu₅Co₁₉O₃₂ (structure by analogy, space group R3m, with 56 atoms in its primitive cell), went uncalculated, so the energy above the hull may be too low.", "Against the structure on which the magnetic orders were first compared, the lowest one's relaxation shifts atoms by up to 0.11 Å.", "That build's U acts on slightly different orbitals, and its runs started from the ground state's moments, but not from its filling of the orbitals. The two runs' gaps are 0.09 eV with the coupling and 0.26 eV without it. The gap with the coupling is given as it stands, so its difference from the ground state's own gap includes the change of PAW data.", "With spin–orbit coupling, Ir's spin density can point many ways within each atom, and r²SCAN has no unique form for that. The run with it takes the locally collinear form, which follows the spin's direction at each point. The gap and Ir's spin can depend strongly on that choice, and on the code. The projected form, which is the DFT code's default and takes only the spin along one axis, tends to give narrower gaps, and the multicollinear form wider ones. None is known to be the most accurate."]}, "run_times": {"this_property": ["HSE06 single point with band energies, 3 runs (18 atoms, 48 k-points, spin-polarised): from 2.2 min (bands at 4 k-points) to 3.8 min (bands at 18 k-points) on 16 vCPUs (Intel Xeon), summing to 9.6 min."]}}